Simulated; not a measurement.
{"formula": "KPrTiO4", "space_group": "P4/nmm", "property": "electric field gradients and quadrupole couplings", "method": {"name": "r²SCAN", "program": "our DFT code", "known_error": "In our tests on 74 crystals, 83 quadrupole couplings of various elements lay typically 10% from the measured ones, and within 25% four times in five, though small ones can be far off."}, "notes": ["The gradients are for atoms at rest. Vzz is the tensor's principal value of largest size. A coupling is the size of eQVzz/h, for the isotope's tabulated quadrupole moment Q (Stone, IAEA, INDC(NDS)-0833, 2021). A site's number counts its element's sites in the structure's order.", "Any hyperfine field from the 4f moments of Pr is left out.", "The remaining notes are on the crystal's structure and ground state.", "Pr is calculated as trivalent, with its 4f electrons held in the core, so their moment and levels are left out. Its PAW file is pslibrary's, regenerated with an added f projector that was set by agreement with VASP.", "Pr's filled 4f level can really lie above the anions' bands, and narrow the gap greatly.", "The gap in r²SCAN is usually too narrow, unless a real 4f level lies inside it."], "structure": {"origin_choice": 2, "cell": {"a": 3.817, "c": 13.457}, "sites": [["K", "2c", 0.25, 0.25, 0.0927], ["Pr", "2c", 0.25, 0.25, 0.3948], ["Ti", "2c", 0.25, 0.25, 0.7573], ["O", "2c", 0.25, 0.25, 0.5694], ["O", "2c", 0.25, 0.25, 0.8867], ["O", "4f", 0.75, 0.25, 0.2741]], "relaxed_in": "r²SCAN", "starting_structure": "a guess, made by putting other elements into another crystal's structure, and relaxing or resizing it with learned potentials"}, "values": {"sites": {"K": {"Vzz_1e21_V_per_m2": 1.63, "asymmetry": 0.0, "isotope": "39K", "quadrupole_coupling_size_MHz": 2.38, "highest_NQR_line_MHz": 1.19}, "Pr": {"Vzz_1e21_V_per_m2": null}, "Ti": {"Vzz_1e21_V_per_m2": 1.14, "asymmetry": 0.0, "Vzz_axis": "along c (towards a neighbouring O)", "isotope": "49Ti", "quadrupole_coupling_size_MHz": 6.78, "highest_NQR_line_MHz": 1.45}, "O1": {"Vzz_1e21_V_per_m2": -2.12, "asymmetry": 0.0, "isotope": "17O", "quadrupole_coupling_size_MHz": 1.31, "highest_NQR_line_MHz": 0.394}, "O2": {"Vzz_1e21_V_per_m2": -0.75, "asymmetry": 0.0, "isotope": "17O", "quadrupole_coupling_size_MHz": 0.467, "highest_NQR_line_MHz": 0.14}, "O3": {"Vzz_1e21_V_per_m2": 2.03, "asymmetry": 0.08, "isotope": "17O", "quadrupole_coupling_size_MHz": 1.25, "highest_NQR_line_MHz": 0.376}}}, "ground_state": {"method": "r²SCAN", "program": "our DFT code", "energy_above_hull_meV_per_atom": 0, "magnetic_order_without_4f_moments": "none"}, "notes_on_the_results": {"notes": ["In 10²¹ V/m², Vzz comes out as −15.4 (asymmetry 0.00) at Pr. That isn't given as a value, since the 4f electrons are frozen as a round shell, which leaves out their own gradient."]}, "run_times": {"this_property": ["Our DFT code, r²SCAN single point with electric field gradients (14 atoms, 196 k-points): 15 s on 4 vCPUs (Intel Xeon)."]}}